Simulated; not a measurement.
{"material": "amorphous La₅₄Ga₁₀Ti₅Te₃₁ oxide", "family": "optical oxide films and glasses", "design": {"base": "La", "second": "Ti", "second_percent": 5, "third": "Ga", "third_percent": 10, "fourth": "Te", "fourth_percent": 31}, "nominal_atomic_percent": {"Ga": 3.73, "La": 20.15, "O": 62.69, "Te": 11.57, "Ti": 1.87}, "method": "One cell of this glass, which learned potentials quenched from the melt and DFT then relaxed. One cell's values scatter about the glass's. Springs kept the hot anions from pairing. So fast a quench leaves more disorder than a real glass has, and the composition may really crystallise or unmix. VASP then calculated the cells in r²SCAN+rVV10 at one k-point, without spin. A cell counts as relaxed if no force is over 0.15 eV/Å. A learned potential proposes how the ions follow a strain or a field, and directions in which it slides are pinned. That can leave one cell's modulus a fifth too high. The moduli are Voigt's averages, an upper bound. Neighbours are counted within 1.32 times the cation's usual distance to its three nearest anions, and their means are over the cations. The mean bond length averages each kind of bond's median. The formation energy is from the elements' crystals and molecules, whose runs had their own cutoff and k-meshes, with no correction. The electrons' responses are plain r²SCAN's. The spectrum is of independent electrons on a finer mesh, with the empty bands raised by HSE06's shift. Tauc's line is fitted where α is 30,000 to 200,000 per cm, and no gap is given where it ends well below the cells' lowest transitions. The index is at 633 nm, from ε∞ in a finite field, with that spectrum's dispersion.", "check_against_measurements": {"summary": "Against measurements on dense films and bulk glasses of oxides and oxynitrides, this method's mean error, and its root-mean-square error in a change, were: density 1% low and 5% (45 cases); Young's modulus 18% low and 21% (29 cases); index 1% high and 3% (34 cases); dielectric constant κ 3% low and 37% (76 cases); Tauc gap 13% low and 23% (31 cases, and 1 with no value). Over amorphous materials of all sorts, they were 1% high and 2% for 50 bond lengths, and 1% high and 13% for 53 coordination numbers. No formation energy or thermal conductivity was compared.", "properties": {"density": {"bar": "met", "least_change_taken_as_resolved": "12%"}, "Young's modulus": {"bar": "missed, with an error in a change of 21% (23% among films), against a bar of 11% and 64% for predicting no change", "least_change_taken_as_resolved": "26%"}, "refractive index": {"bar": "missed, with an error in a change of 4.1% among films, against a bar of 3.5% and 19% for predicting no change", "least_change_taken_as_resolved": "7%"}, "dielectric constant κ": {"bar": "missed, with an error in a change of 37% (45% among films), against a bar of 15% and 90% for predicting no change", "least_change_taken_as_resolved": "57%"}, "Tauc gap": {"bar": "missed, with an error in a change of 23%, against a bar of 9% and 39% for predicting no change", "least_change_taken_as_resolved": "26%"}, "mean bond length": {"bar": "missed, with an error in a change of 2.7% among films, against a bar of 2% and 22% for predicting no change", "least_change_taken_as_resolved": "4%"}, "mean coordination number": {"bar": "missed, with an error in a change of 13% (15% among films), against a bar of 10% and 69% for predicting no change", "least_change_taken_as_resolved": "17%"}}}, "known_limit": "In the comparison with measurements, five of nine films with much La or Zr had a calculated κ of 1.6 to 1.8 times the measured one, though two of LaLuO₃ had a third too little. So a rise in κ that comes from adding either may not be real.", "atoms_in_the_cell": {"Ga": 4, "La": 20, "O": 62, "Te": 11, "Ti": 2}, "density_g_per_cm3": 5.628, "youngs_modulus_gpa": 52.43, "mean_coordination": 5.676, "mean_bond_length_angstrom": 2.312, "formation_energy_ev_per_atom": -2.694, "static_dielectric_constant": 17.821, "refractive_index": 2.038, "tauc_gap_ev": 3.486, "bulk_modulus_gpa": 50.468, "shear_modulus_gpa": 19.757, "electronic_dielectric_constant": 3.972, "hse06_gap_between_levels_at_gamma_ev": 3.013, "failures": [], "structure_from_the_learned_potential": {"cubic_cell_side_angstrom": 11.838, "positions_angstrom": {"Ga": [[7.133, 4.662, 8.949], [11.483, 5.386, 0.333], [6.563, 9.41, 11.5], [3.042, 10.174, 4.664]], "La": [[1.243, 7.891, 2.039], [11.56, 5.057, 4.081], [5.336, 5.629, 6.691], [4.617, 6.902, 11.352], [8.763, 6.843, 1.524], [7.864, 7.577, 9.344], [6.154, 1.824, 7.837], [2.285, 6.832, 5.366], [9.473, 2.824, 10.078], [4.983, 8.225, 3.016], [0.244, 0.024, 10.842], [2.714, 3.941, 2.585], [3.124, 10.062, 8.888], [5.19, 0.923, 3.528], [1.093, 0.597, 3.493], [8.833, 0.284, 5.29], [10.538, 2.221, 1.49], [5.772, 2.878, 0.155], [3.841, 10.707, 0.688], [11.158, 9.383, 4.966]], "O": [[9.644, 7.478, 11.126], [4.942, 9.461, 10.566], [1.394, 10.735, 5.467], [9.771, 0.294, 9.9], [6.354, 0.439, 5.717], [4.569, 5.84, 1.943], [2.753, 8.555, 3.886], [11.475, 2.167, 11.175], [9.702, 9.039, 2.355], [5.063, 10.398, 4.509], [11.547, 9.528, 0.18], [9.144, 4.917, 3.474], [5.491, 0.765, 1.121], [6.837, 7.661, 6.941], [3.448, 8.327, 1.094], [8.395, 9.672, 5.383], [10.736, 11.202, 6.582], [6.857, 0.316, 9.664], [10.854, 3.569, 8.314], [0.231, 0.307, 1.375], [7.075, 4.04, 7.192], [10.491, 11.483, 3.686], [6.937, 6.894, 2.946], [9.543, 7.927, 7.256], [8.027, 9.797, 10.401], [0.053, 7.355, 4.523], [1.793, 5.892, 3.097], [6.89, 7.535, 11.573], [1.243, 11.642, 8.42], [3.183, 5.877, 7.535], [6.001, 9.768, 1.386], [3.182, 11.332, 3.081], [5.08, 3.207, 2.517], [7.578, 0.531, 2.957], [2.382, 10.939, 10.834], [1.382, 8.023, 7.671], [6.895, 3.142, 9.901], [4.554, 3.251, 6.455], [3.759, 9.558, 6.434], [0.722, 1.551, 5.829], [3.019, 7.636, 9.753], [2.311, 4.311, 5.024], [11.119, 6.283, 1.875], [8.823, 5.334, 9.155], [9.507, 2.577, 4.83], [0.442, 9.877, 2.882], [8.027, 1.959, 0.522], [2.964, 2.301, 0.393], [0.463, 3.003, 2.86], [10.057, 4.334, 0.073], [0.453, 6.889, 11.191], [3.122, 1.865, 4.519], [3.793, 4.496, 10.865], [4.612, 6.568, 4.802], [8.378, 1.079, 7.618], [0.372, 5.307, 6.59], [4.599, 11.704, 7.636], [5.983, 6.083, 9.16], [9.61, 11.78, 1.077], [6.988, 4.77, 1.189], [1.357, 4.581, 0.379], [9.627, 5.163, 6.082]], "Te": [[5.521, 10.52, 6.409], [11.199, 8.337, 10.616], [10.726, 5.339, 7.778], [2.689, 2.827, 6.118], [8.368, 11.323, 8.929], [6.062, 5.056, 2.812], [8.414, 4.062, 5.009], [7.633, 0.147, 1.082], [8.34, 7.842, 5.817], [2.22, 3.438, 10.954], [1.89, 6.558, 8.714]], "Ti": [[10.681, 10.516, 2.061], [0.554, 0.02, 6.763]]}}, "structure_relaxed_by_dft": {"cubic_cell_side_angstrom": 11.786, "positions_angstrom": {"Ga": [[7.086, 4.645, 8.918], [11.434, 5.366, 0.269], [6.547, 9.37, 11.434], [3.03, 10.139, 4.675]], "La": [[1.193, 7.857, 2.035], [11.484, 5.009, 4.065], [5.302, 5.578, 6.638], [4.599, 6.87, 11.302], [8.704, 6.747, 1.454], [7.848, 7.546, 9.228], [6.11, 1.808, 7.797], [2.256, 6.802, 5.354], [9.428, 2.8, 9.974], [4.938, 8.201, 2.999], [0.242, 0.035, 10.814], [2.717, 3.94, 2.572], [3.1, 9.98, 8.863], [5.163, 0.938, 3.566], [1.079, 0.608, 3.507], [8.814, 0.279, 5.288], [10.5, 2.26, 1.465], [5.744, 2.905, 0.2], [3.819, 10.68, 0.699], [11.139, 9.346, 4.974]], "O": [[9.61, 7.452, 11.019], [4.921, 9.421, 10.489], [1.398, 10.719, 5.488], [9.712, 0.28, 9.894], [6.355, 0.419, 5.727], [4.565, 5.799, 1.918], [2.717, 8.527, 3.881], [11.468, 2.204, 11.085], [9.695, 8.98, 2.35], [5.045, 10.345, 4.532], [11.476, 9.506, 0.193], [9.067, 4.85, 3.474], [5.481, 0.773, 1.134], [6.819, 7.594, 6.795], [3.418, 8.293, 1.102], [8.427, 9.603, 5.327], [10.682, 11.159, 6.6], [6.801, 0.294, 9.596], [10.808, 3.558, 8.24], [0.227, 0.355, 1.38], [7.035, 4.019, 7.159], [10.456, 11.43, 3.711], [6.899, 6.888, 2.927], [9.512, 7.847, 7.165], [7.999, 9.752, 10.312], [0.031, 7.317, 4.468], [1.789, 5.867, 3.078], [6.877, 7.494, 11.494], [1.23, 11.58, 8.425], [3.166, 5.849, 7.502], [5.972, 9.715, 1.371], [3.19, 11.292, 3.081], [5.069, 3.2, 2.571], [7.553, 0.574, 2.967], [2.356, 10.864, 10.81], [1.357, 7.969, 7.652], [6.814, 3.125, 9.867], [4.534, 3.218, 6.398], [3.757, 9.453, 6.438], [0.733, 1.582, 5.853], [2.986, 7.572, 9.717], [2.277, 4.287, 5.016], [11.056, 6.221, 1.841], [8.787, 5.305, 9.117], [9.578, 2.543, 4.792], [0.476, 9.883, 2.878], [7.994, 1.958, 0.523], [2.966, 2.3, 0.402], [0.455, 3.013, 2.849], [9.978, 4.326, 0.048], [0.442, 6.91, 11.124], [3.09, 1.856, 4.524], [3.8, 4.466, 10.833], [4.576, 6.484, 4.734], [8.376, 1.143, 7.633], [0.346, 5.301, 6.523], [4.512, 11.662, 7.543], [5.958, 6.096, 9.095], [9.567, 11.75, 1.111], [6.972, 4.753, 1.229], [1.363, 4.564, 0.329], [9.534, 5.103, 6.064]], "Te": [[5.494, 10.45, 6.419], [11.146, 8.353, 10.552], [10.659, 5.322, 7.71], [2.659, 2.818, 6.114], [8.335, 11.282, 8.882], [6.042, 5.061, 2.856], [8.389, 3.946, 4.991], [7.601, 0.17, 1.104], [8.336, 7.767, 5.703], [2.23, 3.404, 10.882], [1.866, 6.496, 8.684]], "Ti": [[10.637, 10.47, 2.068], [0.545, 0.043, 6.781]]}}, "run_times": ["melt and quench on the learned potential PET-MAD-S 1.6 (with VASP's single points, to correct its pressure), 6 runs (99 to 102 atoms): 9,459 to 15,771 s each on 4 vCPUs (AMD EPYC).", "r²SCAN+rVV10 relaxation in VASP, 6 runs (99 to 102 atoms): 1,536 to 5,293 s each on 16 vCPUs (AMD EPYC, Intel Xeon).", "r²SCAN response to a field in VASP, 4 runs (99 to 102 atoms): 2,366 to 3,545 s each on 16 vCPUs (AMD EPYC, Intel Xeon).", "r²SCAN+rVV10 force constants in VASP, 4 runs (99 to 102 atoms): 2,055 to 4,644 s each on 16 vCPUs (AMD EPYC, Intel Xeon).", "r²SCAN+rVV10 elastic constants in VASP, 6 runs (99 to 102 atoms): 3,564 to 9,884 s each on 16 vCPUs (AMD EPYC).", "HSE06 levels in VASP, 4 runs (99 to 102 atoms): 312 to 583 s each on 16 vCPUs (AMD EPYC, Intel Xeon).", "r²SCAN optical spectrum in VASP, 4 runs (99 to 102 atoms): 1,084 to 2,172 s each on 16 vCPUs (AMD EPYC, Intel Xeon)."]}